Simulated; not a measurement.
{"formula": "HoAlO3", "space_group": "Pnma", "property": "electronic permittivity and Born charges", "method": {"name": "HSE06 perturbation theory, with the ions held, on the structure from r²SCAN", "program": "our DFT code", "known_error": "In our tests of HSE06 on 19 crystals without moments, the electronic permittivity was typically 2% from the measured one, and at worst 35% too low, but no tested crystal had 4f in the core."}, "notes": ["The indices and the reflectance, at normal incidence, hold well below the gap and above the vibrations, and the polarisability is by Clausius and Mossotti's relation. A single permittivity is a mean over directions, and the single index and the reflectance follow from the mean electronic permittivity. The principal indices are listed lowest first, and the birefringence is their spread.", "Tensors have x along a and y in the plane of a and b, and a Born tensor is that of the atom at its site's listed position, with a row for each direction of the field. An element's sites are numbered in the structure's order.", "The structure's stability wasn't tested in HSE06.", "The remaining notes are on the crystal's structure and ground state.", "Ho is calculated as trivalent, with its 4f electrons held in the core, so their moment and levels are left out. Its PAW file is pslibrary's, regenerated with an added f projector that was set by agreement with VASP.", "The gap in r²SCAN is usually too narrow, but the 4f levels that are left out, above all Pr's and Tb's, can really lie inside a wide gap, and make the real one narrower still."], "caution": "The crystal's structure or ground state is in some doubt; see the notes after the results.", "structure": {"cell": {"a": 5.322, "b": 7.346, "c": 5.146}, "sites": [["Ho", "4c", 0.0567, 0.25, 0.4863], ["Al", "4a", 0, 0, 0], ["O", "4c", 0.4764, 0.25, 0.588], ["O", "8d", 0.2048, 0.5463, 0.7044]], "relaxed_in": "r²SCAN", "starting_structure": "a measured one from the Crystallography Open Database"}, "values": {"electronic_permittivity": 3.7, "refractive_index": 1.92, "principal_refractive_indices": [1.908, 1.926, 1.937], "birefringence": 0.029, "reflectance_below_the_gap": 0.1, "electronic_polarisability_Å3_per_formula_unit": 5.69, "electronic_permittivity_tensor": [[3.71, 0, 0], [0, 3.64, 0], [0, 0, 3.75]], "born_charges_e": [{"site": "Ho", "mean": 3.84, "tensor": [[3.85, 0, -0.01], [0, 3.7, 0], [0.18, 0, 3.98]]}, {"site": "Al", "mean": 2.98, "tensor": [[3.0, -0.08, 0.18], [0, 2.98, 0.15], [0.02, -0.03, 2.96]]}, {"site": "O1", "mean": -2.28, "tensor": [[-2.13, 0, -0.22], [0, -2.32, 0], [-0.32, 0, -2.38]]}, {"site": "O2", "mean": -2.27, "tensor": [[-2.36, 0.06, 0.06], [0.08, -2.18, -0.11], [0.03, -0.15, -2.28]]}]}, "ground_state": {"method": "r²SCAN", "program": "our DFT code", "energy_above_hull_meV_per_atom": 0, "magnetic_order_without_4f_moments": "none"}, "notes_on_the_results": {"notes": ["The remaining notes are on the crystal's structure and ground state.", "Learned potentials relaxed some other structures of this formula and put them higher, and DFT didn't calculate them, so one may still be lower."]}, "run_times": {"this_property": ["Our DFT code, HSE06 single point (20 atoms, 18 k-points): 22 s on 16 vCPUs (AMD EPYC).", "Our DFT code, HSE06 DFPT permittivity and Born charges with their ground state (20 atoms, 18 k-points): 2.5 min on 16 vCPUs (Intel Xeon).", "Together these used 45 vCPU-minutes."]}}